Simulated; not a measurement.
{"material": "amorphous Si₀.₇Y₀.₃O₁.₈₅ on GaAs", "family": "amorphous insulators on silicon, germanium and other cubic channels", "design": {"channel": "GaAs", "host": "Si", "guest": "Y", "share": 0.3, "nitrogen": 0}, "what": "one periodic stack of amorphous Si₀.₇Y₀.₃O₁.₈₅ and GaAs(001), with two interfaces", "formula": "Ga48Y14As40O99Si33", "method": "A stack is periodic, with two abrupt interfaces on GaAs(001), and has no native oxide, interlayer, hydrogen or fixed charge. Both of the channel's faces end in Ga. The insulator has just enough extra anions to take the electrons of the faces' cut bonds. The insulator was melted and quenched between the faces by the learned potential PET-MAD, with every mass set to 25 u, under restraints that keep the channel whole, its back bonds free of anions, the anions apart and the film unpolarised. Then r²SCAN relaxed it for up to about eight steps at one k-point, with the channel's inner planes held, and lined up the two sides by the potentials at their atoms. The insulator's edges are medians over 6 cells of the glass alone, which PET-MAD quenched and r²SCAN relaxed. They are from PBE0 with 1/ε∞ of exact exchange, in one snapshot of PET-MAD's zero-point and 300 K vibrations. The channel's edges are HSE06's at r²SCAN's lattice, with the valence edge raised as spin–orbit coupling raises r²SCAN's. The code is our DFT code, but for the channel's lattice and spin–orbit shift and the glass's ε∞, which are VASP's.", "check_against_measurements": {"summary": "This method failed its check, against internal photoemission from one group on 12 channels and photoemission from seven groups on silicon. Between channels, a change in the insulator's conduction edge over the channel's valence edge was 0.68 eV off (root mean square), where 0.5 was allowed and predicting no change gives 0.70. A change of insulator was 0.69 eV off for electrons, against 0.64, and 0.87 for holes, against 0.92. Without silica, both were about twice as far off as predicting no change. Against internal photoemission, the conduction edges of insulators other than silica lay 0.5 eV too low on silicon, on average, and 0.5 eV too high on germanium. Barriers for holes were 0.7 eV too high on average, and Al₂O₃'s and HfO₂'s on silicon 0.9 to 2.3 eV too high. Nine of the alloy channels weren't compared, SiGe among them. The channel's gap, which the barrier for electrons subtracts, is unchecked, as are the density, the permittivity and the bonds.", "properties": {}}, "caveats": ["The potential feels no long-range field, and it sets where the ions near the interface end up, and so the interface's dipole. Melting eight pairs again in r²SCAN moved their mean barriers by up to 0.7 eV, and the standard errors leave that out.", "A stack has a gap if r²SCAN gives it over 0.3 eV at its one k-point. The others are averaged in, and the mean is unsound if they are the majority.", "By our own rule, a cell is partly crystallised if its cations' strongest Bragg peak is over half a perfect crystal's. Glassy ones have 0.15 to 0.4 of it, and some lie between.", "The hybrid's gaps of these glasses can miss those of real films by about 2 eV either way. Silica's is 9.9 eV against a measured 8.9 (Afanas'ev and Stesmans, 2000)."], "this_stack": {"electron_barrier_ev": 3.116, "hole_barrier_ev": 3.462, "r2scan_gap_at_one_k_point_ev": 1.34}, "mean_of_all_stacks": {"electron_barrier_ev": 2.963, "hole_barrier_ev": 3.616, "percent_with_a_gap": 100.0}, "partly_crystallised": false, "strongest_bragg_peak_of_the_cations": 0.188, "mean_atom_of_the_channel_faces": {"bonds_to_insulator_anions": 2.0, "bonds_to_insulator_cations": 0.062, "bonds_along_the_face": 0.0, "share_with_under_four_bonds": 0.062}, "largest_force_left_ev_angstrom": 0.088, "quench_ps": 13.8, "structure_from_learned_potential": {"lattice_angstrom": [[11.336, 0.0, 0.0], [0.0, 11.336, 0.0], [0.0, 0.0, 32.209]], "sites_fractional": [["Ga", 0.9861, 0.9991, 0.4453], ["Ga", 0.2952, 0.262, 0.4294], ["Ga", 0.9804, 0.4645, 0.4368], ["Ga", 0.2317, 0.7392, 0.4504], ["Ga", 0.5039, 0.0009, 0.4213], ["Ga", 0.7464, 0.287, 0.4437], ["Ga", 0.4801, 0.4783, 0.4422], ["Ga", 0.8009, 0.774, 0.4439], ["As", 0.1301, 0.3654, 0.396], ["As", 0.3756, 0.1235, 0.3829], ["As", 0.1241, 0.8774, 0.4016], ["As", 0.3625, 0.621, 0.4012], ["As", 0.6233, 0.3885, 0.3938], ["As", 0.8644, 0.1332, 0.402], ["As", 0.6443, 0.8645, 0.3942], ["As", 0.8888, 0.6252, 0.397], ["Ga", 0.9939, 0.2408, 0.3533], ["Ga", 0.2388, 0.9893, 0.3506], ["Ga", 0.0073, 0.7545, 0.3534], ["Ga", 0.2496, 0.5019, 0.352], ["Ga", 0.5088, 0.26, 0.3486], ["Ga", 0.7536, 0.0037, 0.3526], ["Ga", 0.5001, 0.746, 0.3542], ["Ga", 0.755, 0.5088, 0.3518], ["As", 0.125, 0.125, 0.308], ["As", 0.375, 0.375, 0.308], ["As", 0.125, 0.625, 0.308], ["As", 0.375, 0.875, 0.308], ["As", 0.625, 0.125, 0.308], ["As", 0.875, 0.375, 0.308], ["As", 0.625, 0.625, 0.308], ["As", 0.875, 0.875, 0.308], ["Ga", 0.0, 0.0, 0.264], ["Ga", 0.25, 0.25, 0.264], ["Ga", 0.0, 0.5, 0.264], ["Ga", 0.25, 0.75, 0.264], ["Ga", 0.5, 0.0, 0.264], ["Ga", 0.75, 0.25, 0.264], ["Ga", 0.5, 0.5, 0.264], ["Ga", 0.75, 0.75, 0.264], ["As", 0.125, 0.375, 0.22], ["As", 0.375, 0.125, 0.22], ["As", 0.125, 0.875, 0.22], ["As", 0.375, 0.625, 0.22], ["As", 0.625, 0.375, 0.22], ["As", 0.875, 0.125, 0.22], ["As", 0.625, 0.875, 0.22], ["As", 0.875, 0.625, 0.22], ["Ga", 0.0, 0.25, 0.176], ["Ga", 0.25, 0.0, 0.176], ["Ga", 0.0, 0.75, 0.176], ["Ga", 0.25, 0.5, 0.176], ["Ga", 0.5, 0.25, 0.176], ["Ga", 0.75, 0.0, 0.176], ["Ga", 0.5, 0.75, 0.176], ["Ga", 0.75, 0.5, 0.176], ["As", 0.125, 0.125, 0.132], ["As", 0.375, 0.375, 0.132], ["As", 0.125, 0.625, 0.132], ["As", 0.375, 0.875, 0.132], ["As", 0.625, 0.125, 0.132], ["As", 0.875, 0.375, 0.132], ["As", 0.625, 0.625, 0.132], ["As", 0.875, 0.875, 0.132], ["Ga", 0.9994, 0.9991, 0.0872], ["Ga", 0.2477, 0.2503, 0.0887], ["Ga", 0.9995, 0.5024, 0.0864], ["Ga", 0.2554, 0.7462, 0.09], ["Ga", 0.5055, 0.001, 0.0872], ["Ga", 0.7526, 0.2459, 0.0873], ["Ga", 0.5072, 0.4974, 0.0881], ["Ga", 0.7526, 0.7495, 0.0835], ["As", 0.1353, 0.3822, 0.0436], ["As", 0.3751, 0.1282, 0.0452], ["As", 0.1232, 0.8598, 0.0476], ["As", 0.3952, 0.6393, 0.0463], ["As", 0.6178, 0.3607, 0.0442], ["As", 0.8896, 0.1355, 0.0414], ["As", 0.6306, 0.8862, 0.0388], ["As", 0.8831, 0.6226, 0.036], ["Ga", 0.9974, 0.285, 0.9957], ["Ga", 0.2611, 0.9768, 0.0097], ["Ga", 0.0662, 0.7064, 0.9962], ["Ga", 0.2715, 0.5162, 0.0052], ["Ga", 0.4504, 0.2749, 0.9932], ["Ga", 0.7733, 0.007, 0.9973], ["Ga", 0.4753, 0.7912, 0.9963], ["Ga", 0.7574, 0.4704, 0.0023], ["O", 0.5728, 0.7792, 0.8668], ["O", 0.1547, 0.0644, 0.7124], ["O", 0.26, 0.6363, 0.6301], ["O", 0.6416, 0.1656, 0.8812], ["O", 0.0805, 0.092, 0.4796], ["O", 0.4055, 0.4406, 0.9743], ["O", 0.5626, 0.4694, 0.8171], ["O", 0.7602, 0.474, 0.8917], ["O", 0.7573, 0.9623, 0.8807], ["O", 0.5132, 0.9363, 0.6597], ["O", 0.9331, 0.5846, 0.8482], ["Si", 0.1251, 0.1496, 0.5222], ["Y", 0.8516, 0.7028, 0.6156], ["O", 0.6574, 0.6994, 0.6267], ["O", 0.3842, 0.1125, 0.7386], ["Y", 0.5874, 0.7784, 0.69], ["O", 0.1232, 0.2251, 0.8484], ["Si", 0.6713, 0.4264, 0.786], ["O", 0.0692, 0.8611, 0.7058], ["Y", 0.8604, 0.4927, 0.5276], ["O", 0.9346, 0.3526, 0.8707], ["O", 0.9118, 0.621, 0.769], ["O", 0.8501, 0.3992, 0.4633], ["Y", 0.1829, 0.9075, 0.9064], ["O", 0.6964, 0.5296, 0.7521], ["Si", 0.8571, 0.467, 0.855], ["O", 0.3357, 0.2167, 0.9534], ["Si", 0.9408, 0.9222, 0.6887], ["Y", 0.5535, 0.2027, 0.7171], ["O", 0.1658, 0.5971, 0.9758], ["O", 0.0198, 0.4103, 0.6851], ["O", 0.574, 0.7034, 0.5486], ["Si", 0.4584, 0.4566, 0.8519], ["Si", 0.5257, 0.2195, 0.4859], ["O", 0.3532, 0.8812, 0.9786], ["O", 0.4319, 0.9503, 0.527], ["O", 0.3625, 0.8326, 0.6071], ["O", 0.2385, 0.1104, 0.8967], ["O", 0.5607, 0.3106, 0.9432], ["O", 0.9313, 0.2246, 0.7993], ["Y", 0.4382, 0.1702, 0.892], ["Si", 0.1476, 0.9476, 0.6724], ["O", 0.9636, 0.5528, 0.6302], ["O", 0.7311, 0.7517, 0.7328], ["O", 0.5304, 0.5646, 0.4891], ["O", 0.1364, 0.8422, 0.6331], ["O", 0.2435, 0.0838, 0.539], ["O", 0.344, 0.7466, 0.4965], ["O", 0.8971, 0.9877, 0.8148], ["O", 0.9654, 0.6574, 0.5522], ["O", 0.4375, 0.3482, 0.7089], ["Si", 0.9823, 0.2351, 0.8448], ["O", 0.4097, 0.0599, 0.597], ["Si", 0.4301, 0.8591, 0.4891], ["Si", 0.2625, 0.5503, 0.7989], ["O", 0.3597, 0.094, 0.8337], ["O", 0.2182, 0.2735, 0.7197], ["O", 0.1462, 0.9826, 0.8432], ["Si", 0.2129, 0.1099, 0.8386], ["O", 0.383, 0.9168, 0.4469], ["O", 0.1182, 0.6906, 0.4884], ["Si", 0.3275, 0.7779, 0.7483], ["O", 0.3539, 0.8506, 0.8897], ["Y", 0.0694, 0.93, 0.7796], ["Si", 0.2354, 0.7704, 0.6099], ["Si", 0.1693, 0.431, 0.5106], ["O", 0.3403, 0.5301, 0.8403], ["O", 0.8599, 0.8458, 0.6587], ["Y", 0.7713, 0.2843, 0.9168], ["Si", 0.2467, 0.1397, 0.7409], ["Si", 0.9034, 0.4813, 0.6701], ["O", 0.282, 0.9872, 0.6596], ["O", 0.0472, 0.7678, 0.8107], ["O", 0.8861, 0.2059, 0.625], ["O", 0.7206, 0.0932, 0.9499], ["O", 0.5608, 0.8033, 0.4795], ["Si", 0.7946, 0.6295, 0.7401], ["Si", 0.9219, 0.8331, 0.9338], ["Y", 0.1323, 0.4662, 0.6302], ["Si", 0.5243, 0.4516, 0.9445], ["O", 0.7388, 0.5614, 0.5736], ["O", 0.4688, 0.6279, 0.6769], ["Si", 0.0048, 0.6358, 0.8074], ["Y", 0.0393, 0.2083, 0.6843], ["O", 0.7966, 0.3949, 0.6571], ["Si", 0.6122, 0.6149, 0.5891], ["Si", 0.2036, 0.1636, 0.9432], ["O", 0.4313, 0.3132, 0.4593], ["Si", 0.3114, 0.3885, 0.7215], ["O", 0.1945, 0.7371, 0.5631], ["O", 0.5304, 0.7594, 0.9427], ["O", 0.8869, 0.8892, 0.4666], ["O", 0.1693, 0.2885, 0.5148], ["Si", 0.6108, 0.6827, 0.5001], ["O", 0.2655, 0.8961, 0.7647], ["Si", 0.3839, 0.0711, 0.548], ["Y", 0.3816, 0.592, 0.5394], ["O", 0.0916, 0.2482, 0.9501], ["Y", 0.672, 0.6539, 0.9054], ["O", 0.8473, 0.5925, 0.6937], ["O", 0.636, 0.5273, 0.9629], ["O", 0.6479, 0.2912, 0.4909], ["O", 0.8764, 0.9098, 0.9721], ["Si", 0.667, 0.0438, 0.906], ["O", 0.309, 0.6732, 0.781], ["O", 0.1636, 0.5214, 0.5533], ["O", 0.7906, 0.4258, 0.8137], ["O", 0.453, 0.1836, 0.5276], ["O", 0.6597, 0.2014, 0.6611], ["O", 0.1745, 0.0361, 0.9648], ["O", 0.832, 0.7333, 0.9206], ["O", 0.4954, 0.535, 0.5888], ["O", 0.0222, 0.1493, 0.5573], ["Y", 0.8005, 0.1178, 0.7673], ["Si", 0.4894, 0.8383, 0.9012], ["Y", 0.4544, 0.9826, 0.7838], ["O", 0.8984, 0.9851, 0.7306], ["O", 0.465, 0.8161, 0.7443], ["O", 0.0458, 0.4745, 0.4901], ["O", 0.2934, 0.4764, 0.4928], ["O", 0.0545, 0.7862, 0.9458], ["O", 0.8572, 0.2116, 0.7043], ["O", 0.9704, 0.9166, 0.8941], ["O", 0.0204, 0.0177, 0.6578], ["O", 0.2961, 0.4464, 0.7663], ["Si", 0.8883, 0.9985, 0.8638], ["O", 0.538, 0.9798, 0.9102], ["Si", 0.0991, 0.6592, 0.5364], ["O", 0.8565, 0.3565, 0.9737], ["O", 0.1863, 0.1234, 0.7855], ["Si", 0.9835, 0.2509, 0.5905], ["O", 0.1205, 0.5484, 0.8036], ["O", 0.2672, 0.4883, 0.6855], ["Si", 0.7888, 0.2506, 0.6615], ["O", 0.6144, 0.0582, 0.7609], ["O", 0.911, 0.139, 0.8769], ["O", 0.1007, 0.2788, 0.6199], ["O", 0.6591, 0.2988, 0.7646], ["Si", 0.4, 0.9564, 0.6324], ["O", 0.4245, 0.3246, 0.8603], ["O", 0.7465, 0.6682, 0.4868], ["O", 0.2751, 0.7255, 0.7041], ["O", 0.5588, 0.1052, 0.4594], ["O", 0.5062, 0.5111, 0.8981], ["Si", 0.3319, 0.6203, 0.6764], ["O", 0.945, 0.368, 0.5665]]}, "structure_after_r2scan": {"lattice_angstrom": [[11.336, 0.0, 0.0], [0.0, 11.336, 0.0], [0.0, 0.0, 32.209]], "sites_fractional": [["Ga", 0.9835, 0.9964, 0.4453], ["Ga", 0.2922, 0.2625, 0.4314], ["Ga", 0.9752, 0.4649, 0.4363], ["Ga", 0.2301, 0.7407, 0.4499], ["Ga", 0.5019, 0.0036, 0.4232], ["Ga", 0.7415, 0.2843, 0.4447], ["Ga", 0.4777, 0.4779, 0.4418], ["Ga", 0.7972, 0.7744, 0.4446], ["As", 0.1288, 0.3663, 0.3967], ["As", 0.374, 0.1254, 0.384], ["As", 0.1232, 0.8778, 0.4016], ["As", 0.3612, 0.6216, 0.4014], ["As", 0.6219, 0.3875, 0.3943], ["As", 0.8627, 0.1327, 0.4028], ["As", 0.6417, 0.8662, 0.3958], ["As", 0.8851, 0.6263, 0.3973], ["Ga", 0.9938, 0.2403, 0.3537], ["Ga", 0.2389, 0.99, 0.3509], ["Ga", 0.0066, 0.7539, 0.3533], ["Ga", 0.2496, 0.5017, 0.3521], ["Ga", 0.5078, 0.2595, 0.349], ["Ga", 0.7529, 0.0031, 0.353], ["Ga", 0.4998, 0.7465, 0.3547], ["Ga", 0.754, 0.5079, 0.3519], ["As", 0.125, 0.125, 0.308], ["As", 0.375, 0.375, 0.308], ["As", 0.125, 0.625, 0.308], ["As", 0.375, 0.875, 0.308], ["As", 0.625, 0.125, 0.308], ["As", 0.875, 0.375, 0.308], ["As", 0.625, 0.625, 0.308], ["As", 0.875, 0.875, 0.308], ["Ga", 0.0, 0.0, 0.264], ["Ga", 0.25, 0.25, 0.264], ["Ga", 0.0, 0.5, 0.264], ["Ga", 0.25, 0.75, 0.264], ["Ga", 0.5, 0.0, 0.264], ["Ga", 0.75, 0.25, 0.264], ["Ga", 0.5, 0.5, 0.264], ["Ga", 0.75, 0.75, 0.264], ["As", 0.125, 0.375, 0.22], ["As", 0.375, 0.125, 0.22], ["As", 0.125, 0.875, 0.22], ["As", 0.375, 0.625, 0.22], ["As", 0.625, 0.375, 0.22], ["As", 0.875, 0.125, 0.22], ["As", 0.625, 0.875, 0.22], ["As", 0.875, 0.625, 0.22], ["Ga", 0.0, 0.25, 0.176], ["Ga", 0.25, 0.0, 0.176], ["Ga", 0.0, 0.75, 0.176], ["Ga", 0.25, 0.5, 0.176], ["Ga", 0.5, 0.25, 0.176], ["Ga", 0.75, 0.0, 0.176], ["Ga", 0.5, 0.75, 0.176], ["Ga", 0.75, 0.5, 0.176], ["As", 0.125, 0.125, 0.132], ["As", 0.375, 0.375, 0.132], ["As", 0.125, 0.625, 0.132], ["As", 0.375, 0.875, 0.132], ["As", 0.625, 0.125, 0.132], ["As", 0.875, 0.375, 0.132], ["As", 0.625, 0.625, 0.132], ["As", 0.875, 0.875, 0.132], ["Ga", 0.9979, 0.9993, 0.0871], ["Ga", 0.2463, 0.2513, 0.0886], ["Ga", 0.9976, 0.5021, 0.0861], ["Ga", 0.2531, 0.7474, 0.0896], ["Ga", 0.5045, 0.0005, 0.0871], ["Ga", 0.7502, 0.2475, 0.0875], ["Ga", 0.5068, 0.4962, 0.0882], ["Ga", 0.7533, 0.7479, 0.0838], ["As", 0.1286, 0.3781, 0.043], ["As", 0.3684, 0.1242, 0.0453], ["As", 0.1149, 0.8557, 0.0474], ["As", 0.3908, 0.6346, 0.047], ["As", 0.6093, 0.3545, 0.0444], ["As", 0.8832, 0.1333, 0.0417], ["As", 0.6287, 0.8816, 0.0401], ["As", 0.8769, 0.6182, 0.0355], ["Ga", 0.986, 0.2801, 0.9959], ["Ga", 0.2533, 0.9718, 0.01], ["Ga", 0.0559, 0.7027, 0.9958], ["Ga", 0.2633, 0.5134, 0.0062], ["Ga", 0.4366, 0.2655, 0.9922], ["Ga", 0.7648, 0.0039, 0.9983], ["Ga", 0.4731, 0.784, 0.9989], ["Ga", 0.7464, 0.4653, 0.0024], ["O", 0.5525, 0.77, 0.8682], ["O", 0.1361, 0.0652, 0.7103], ["O", 0.2318, 0.6375, 0.6295], ["O", 0.6228, 0.1584, 0.8824], ["O", 0.0761, 0.0919, 0.4795], ["O", 0.393, 0.4315, 0.9761], ["O", 0.5389, 0.4564, 0.8198], ["O", 0.7417, 0.4644, 0.8932], ["O", 0.7368, 0.9558, 0.8803], ["O", 0.4971, 0.9294, 0.6599], ["O", 0.9117, 0.5787, 0.8509], ["Si", 0.1186, 0.1517, 0.5217], ["Y", 0.8363, 0.7124, 0.6093], ["O", 0.647, 0.6894, 0.6266], ["O", 0.3644, 0.1122, 0.7371], ["Y", 0.5666, 0.7686, 0.6888], ["O", 0.1038, 0.2189, 0.8476], ["Si", 0.6475, 0.4228, 0.7878], ["O", 0.0511, 0.8612, 0.7044], ["Y", 0.8519, 0.4882, 0.5268], ["O", 0.9161, 0.3449, 0.8703], ["O", 0.8831, 0.6264, 0.7739], ["O", 0.8466, 0.3966, 0.4634], ["Y", 0.1611, 0.8992, 0.9036], ["O", 0.6651, 0.5361, 0.7579], ["Si", 0.837, 0.4592, 0.8559], ["O", 0.3225, 0.2044, 0.9528], ["Si", 0.9226, 0.9206, 0.6871], ["Y", 0.5341, 0.2049, 0.7154], ["O", 0.1622, 0.5991, 0.9767], ["O", 0.9954, 0.4078, 0.6808], ["O", 0.5664, 0.701, 0.5491], ["Si", 0.4333, 0.4478, 0.8538], ["Si", 0.5233, 0.2209, 0.4879], ["O", 0.3581, 0.8823, 0.9834], ["O", 0.4256, 0.9524, 0.5288], ["O", 0.3445, 0.8306, 0.6068], ["O", 0.2194, 0.1027, 0.8954], ["O", 0.5484, 0.3045, 0.9446], ["O", 0.911, 0.2187, 0.7986], ["Y", 0.4191, 0.1572, 0.8908], ["Si", 0.1293, 0.9487, 0.6711], ["O", 0.9352, 0.5662, 0.6325], ["O", 0.7087, 0.7497, 0.7328], ["O", 0.5241, 0.5662, 0.4887], ["O", 0.1177, 0.8468, 0.6312], ["O", 0.2362, 0.0876, 0.5399], ["O", 0.3375, 0.7493, 0.4976], ["O", 0.8745, 0.981, 0.8139], ["O", 0.9558, 0.652, 0.5499], ["O", 0.4162, 0.3489, 0.7102], ["Si", 0.9628, 0.2279, 0.844], ["O", 0.3959, 0.0595, 0.5987], ["Si", 0.424, 0.862, 0.4906], ["Si", 0.2393, 0.5498, 0.7993], ["O", 0.34, 0.0857, 0.8321], ["O", 0.1963, 0.2734, 0.7201], ["O", 0.1242, 0.9786, 0.8415], ["Si", 0.1934, 0.1046, 0.837], ["O", 0.3786, 0.9211, 0.4485], ["O", 0.1119, 0.6905, 0.486], ["Si", 0.304, 0.7715, 0.7488], ["O", 0.3355, 0.8433, 0.8938], ["Y", 0.0472, 0.9226, 0.7792], ["Si", 0.2155, 0.7715, 0.6085], ["Si", 0.1629, 0.4323, 0.5091], ["O", 0.3162, 0.5202, 0.8404], ["O", 0.8429, 0.8422, 0.6573], ["Y", 0.7545, 0.2766, 0.9181], ["Si", 0.2267, 0.1388, 0.7396], ["Si", 0.8777, 0.4828, 0.6697], ["O", 0.2675, 0.9807, 0.661], ["O", 0.0269, 0.7654, 0.8144], ["O", 0.8689, 0.2076, 0.6226], ["O", 0.7056, 0.0854, 0.9506], ["O", 0.5551, 0.8066, 0.4815], ["Si", 0.7687, 0.6276, 0.7437], ["Si", 0.9055, 0.8284, 0.9346], ["Y", 0.0993, 0.466, 0.6244], ["Si", 0.5099, 0.4448, 0.9455], ["O", 0.7275, 0.5553, 0.5715], ["O", 0.441, 0.6272, 0.6741], ["Si", 0.9819, 0.634, 0.8103], ["Y", 0.0186, 0.2097, 0.684], ["O", 0.7739, 0.3958, 0.6539], ["Si", 0.6017, 0.607, 0.5884], ["Si", 0.1897, 0.1523, 0.9427], ["O", 0.43, 0.3135, 0.4608], ["Si", 0.2876, 0.3893, 0.7199], ["O", 0.1757, 0.7421, 0.5616], ["O", 0.5184, 0.7516, 0.9443], ["O", 0.887, 0.8859, 0.468], ["O", 0.1632, 0.2903, 0.5143], ["Si", 0.6042, 0.6836, 0.5005], ["O", 0.2428, 0.8928, 0.7631], ["Si", 0.3766, 0.0734, 0.5493], ["Y", 0.3731, 0.5905, 0.5384], ["O", 0.0786, 0.2365, 0.951], ["Y", 0.6552, 0.6469, 0.9056], ["O", 0.8244, 0.5756, 0.7008], ["O", 0.6214, 0.5217, 0.9634], ["O", 0.6458, 0.2928, 0.4931], ["O", 0.8709, 0.9099, 0.9732], ["Si", 0.6492, 0.0366, 0.9069], ["O", 0.2861, 0.6772, 0.7856], ["O", 0.1581, 0.5245, 0.5515], ["O", 0.7686, 0.4199, 0.8149], ["O", 0.4488, 0.1852, 0.5296], ["O", 0.6384, 0.2027, 0.6584], ["O", 0.1659, 0.0232, 0.9638], ["O", 0.8103, 0.7307, 0.9243], ["O", 0.4841, 0.5289, 0.5875], ["O", 0.0109, 0.1546, 0.5555], ["Y", 0.7804, 0.1146, 0.7654], ["Si", 0.4723, 0.83, 0.9034], ["Y", 0.4352, 0.9792, 0.7804], ["O", 0.8796, 0.9829, 0.7291], ["O", 0.4415, 0.8088, 0.7432], ["O", 0.038, 0.4749, 0.4901], ["O", 0.2864, 0.477, 0.4911], ["O", 0.0386, 0.7791, 0.9448], ["O", 0.8338, 0.2124, 0.702], ["O", 0.949, 0.909, 0.8935], ["O", 0.0004, 0.0181, 0.6567], ["O", 0.2698, 0.4549, 0.7634], ["Si", 0.8674, 0.9911, 0.863], ["O", 0.521, 0.9718, 0.9116], ["Si", 0.0896, 0.6586, 0.5336], ["O", 0.8444, 0.3504, 0.9741], ["O", 0.1669, 0.1196, 0.7841], ["Si", 0.9753, 0.2497, 0.5911], ["O", 0.0971, 0.5468, 0.8049], ["O", 0.2434, 0.4812, 0.6819], ["Si", 0.768, 0.2516, 0.6586], ["O", 0.5944, 0.0585, 0.7589], ["O", 0.8926, 0.1311, 0.8761], ["O", 0.0904, 0.2699, 0.6216], ["O", 0.6385, 0.2986, 0.7639], ["Si", 0.3839, 0.9524, 0.6326], ["O", 0.3974, 0.3167, 0.8634], ["O", 0.7405, 0.6692, 0.4877], ["O", 0.2476, 0.7107, 0.7068], ["O", 0.558, 0.1059, 0.462], ["O", 0.4848, 0.5034, 0.8994], ["Si", 0.3041, 0.6151, 0.675], ["O", 0.9517, 0.3793, 0.5717]]}, "definitions": "The barrier for holes is the channel's valence edge less the insulator's, and that for electrons is the insulator's conduction edge less the channel's. By our own rule, the glass's valence edge passes over one filled level for every 20 anions, which in oxides usually puts it 0.2 to 0.7 eV under the highest, and with nitrogen can put it further. Its conduction edge passes over up to as many empty levels that are spread over fewer than ten atoms.", "run_times": ["r²SCAN and HSE06 on the channel's crystal in our DFT code (8 atoms): 46 s on 16 vCPUs (Intel Xeon).", "melt, quench and vibrations of the glass with PET-MAD, 6 runs (114 atoms): 1,018 to 1,078 s each on 4 vCPUs (Intel Xeon).", "r²SCAN relaxation of the glass in our DFT code, 6 runs (114 atoms): 362 to 572 s each on 16 vCPUs (AMD EPYC, Intel Xeon).", "levels of the glass in our DFT code, once with HSE06 and twice with dielectric-dependent PBE0, 6 runs (114 atoms): 192 to 746 s each on 16 vCPUs (AMD EPYC, Intel Xeon).", "melt and quench of the insulator on the channel with PET-MAD, 10 runs (234 atoms): 440 to 1,219 s each on 16 vCPUs (AMD EPYC, Intel Xeon).", "r²SCAN relaxation of the stack in our DFT code, 10 runs (234 atoms): 242 to 496 s each on 16 vCPUs (AMD EPYC, Intel Xeon)."]}